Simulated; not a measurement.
{"formula": "TlHgPuCl6", "space_group": "P-31c", "property": "relaxed structure and formation energy", "method": {"name": "r²SCAN+U (U = 1 eV on Pu)", "program": "dft", "known_error": "On 18 oxides and halides of Np and Pu in our tests, each left out of the fit of its elements' energies, it missed measured formation enthalpies by 0.04 eV per atom on average, but, partly against estimated enthalpies, it put some halides 0.05 to 0.27 too low."}, "notes": ["A learned potential took the relaxation's first steps, and DFT finished it. No distortion of lower symmetry was looked for, except any that an order of spins or orbitals brings, so the crystal may be unstable against one.", "The values with spin–orbit coupling rest on a further run, with no atom moved and the spins started along c. All the others leave it out.", "The hull is built from a list of measured and predicted phases of these elements, in the same method. Most of those were relaxed by a learned potential and then loosely by DFT, which in a few left the potential's cell as it was.", "The energies of the metals with a U, and of O₂, F₂ and Cl₂, each have a shift that is fitted to measured formation enthalpies.", "The density takes Pu's mass number as 244.", "Our list of phases has no other structure of this formula, so none was compared.", "The moments on plutonium are the spins alone, without the orbital moment, which opposes the spin and is usually as large or larger. The real moments on plutonium, and their order, may be quite different, or they may vanish. With five 5f electrons plutonium's real moment is about 1 μB at most, and with six it is zero, so a larger spin here doesn't mean a larger real moment.", "Plutonium has no stable isotope, so this crystal is radioactive.", "The formation energy isn't corrected for spin–orbit coupling.", "In our tests on NpO₂ and PuO₂, the gap in r²SCAN+U was 0.9 to 1.4 eV too narrow (against the measured gaps in McCleskey et al., J. Appl. Phys. 113, 013515, 2013).", "With spin–orbit coupling a gap in r²SCAN+U is usually too narrow, so it needn't be nearer the real one than the gap without.", "r²SCAN+U can choose the wrong magnetic order, or give one to a crystal that really has none."], "caution": "Some of these results are doubtful; see the notes after them.", "structure": {"cell": {"a": 7.063, "c": 13.705}, "sites": [["Tl", "2b", 0, 0, 0], ["Hg", "2c", "1/3", "2/3", 0.25], ["Pu", "2d", "2/3", "1/3", 0.25], ["Cl", "12i", -0.0055, 0.3653, 0.6378]], "relaxed_in": "r²SCAN+U (U = 1 eV on Pu)", "before_relaxation": {"source": "a calculated one from the Alexandria database", "space_group": "P-31c", "cell": {"a": 7.179, "c": 13.663}, "sites": [["Tl", "2b", 0, 0, 0], ["Hg", "2c", "1/3", "2/3", 0.25], ["Pu", "2d", "2/3", "1/3", 0.25], ["Cl", "12i", 0.001, 0.3709, 0.639]]}}, "values": {"formation_energy_eV_per_atom": -1.582, "energy_above_hull_meV_per_atom": 54, "band_gap_eV": 1.96, "gap_is_direct": true, "least_direct_gap_eV": 1.96, "density_g_per_cm3": 4.83, "volume_Å3_per_atom": 32.9, "magnetic_order": "ferromagnetic", "kind_of_order_is_decided_in_this_method": false, "net_moment_μB_per_formula_unit": 5.0, "band_gap_with_spin_orbit_eV": 1.64, "dimensions_of_bonding": 3, "is_polar": false, "nearest_neighbours_Å": {"Hg–Cl": 2.69, "Pu–Cl": 2.74, "Tl–Cl": 3.21}, "neighbours": {"Tl": "6 Cl at 3.21 Å [TlCl₆ octahedron]", "Hg": "6 Cl at 2.69 Å [HgCl₆ octahedron, angles 84 to 96°]", "Pu": "6 Cl at 2.74 Å [PuCl₆ octahedron, angles 82 to 96°]", "Cl": "1 Hg at 2.69 Å, 1 Pu at 2.74 Å and 1 Tl at 3.21 Å"}, "lowest_mixture_of_other_formulas": [{"formula": "Tl2PuCl5", "space_group": "Pnma", "share_of_atoms": 0.444, "formation_energy_eV_per_atom": -1.865, "structure_is_from": "Alexandria"}, {"formula": "HgCl2", "space_group": "Pnma", "share_of_atoms": 0.333, "formation_energy_eV_per_atom": -0.78, "structure_is_from": "the Materials Project"}, {"formula": "PuCl3", "space_group": "P6_3/m", "share_of_atoms": 0.222, "formation_energy_eV_per_atom": -2.461, "structure_is_from": "the Materials Project"}], "energy_above_that_mixture_meV_per_atom": 54}, "notes_on_the_results": {"notes": ["Through its 6 Cl, Tl shares corners with 6 Hg and 6 Pu. Through its 6 Cl, Hg shares edges with 3 Pu, and corners with 6 Tl. Through its 6 Cl, Pu shares edges with 3 Hg, and corners with 6 Tl.", "The formation energy is relative to hcp Tl, solid Hg, Pu's fitted energy and Cl₂'s fitted energy.", "The magnetic order is undecided, since the lowest states are too close to rank with confidence. The spins lie 7.1 Å or more apart and hardly couple, so they would be paramagnetic at all but the lowest temperatures.", "An order of the f orbitals strains the crystal by up to 0.3% and shifts atoms by up to 0.03 Å, which is averaged out in the structure that is given. Before that averaging, Pu has 6 Cl (2 at 2.73, 2 at 2.74 and 2 at 2.76 Å).", "Occupations of the f shells' natural orbitals, out of 1 for each spin, with U = 1 eV on Pu: Pu, majority 1.00, 0.99 × 4, 0.07, 0.06 and minority 0.04 × 2, 0.03, 0.01 × 3, 0.00. These 5f orbitals are found without spin–orbit coupling, which would mix them, so the real states are combinations of them.", "The electrons with a U may settle in several states, and this is the lowest that a search found in this cell. The orbitals with a U have less symmetry than the starting structure, and the atoms were free to follow.", "The band gap is direct, at M. Both edges of the gap belong to the majority spin. The valence bands are as high at L, to within 0.01 eV."]}, "run_times": {"relaxation_and_ground_state": ["The learned potential PET-OMat, first guess at the structure, which DFT may not use (18 atoms): 16 s on 4 vCPUs (Intel Xeon).", "r²SCAN+U single point, 13 runs (18 atoms, spin-polarised): from 51 s (8 k-points, light settings) to 9.3 min (32 k-points) on 4 vCPUs, summing to 38 min.", "r²SCAN+U single point, 9 runs (spin-polarised): from 28 s (36 atoms, 6 k-points, light settings) to 4.8 min (18 atoms, 32 k-points) on 16 vCPUs (Intel Xeon), summing to 13 min.", "r²SCAN+U search for the lowest filling of the orbitals, 3 runs (18 atoms, spin-polarised, light settings): from 55 s (4 k-points) to 13 min (2×2×2 k-mesh) on 4 vCPUs (Intel Xeon), summing to 22 min.", "r²SCAN+U single point, with its SCF unconverged (18 atoms, 32 k-points, spin-polarised): 5.6 min on 4 vCPUs (AMD EPYC).", "r²SCAN+U relaxation, 5 runs (18 atoms, spin-polarised): from 64 s (16 k-points, 2 steps) to 8.7 min (32 k-points, 10 steps) on 16 vCPUs (Intel Xeon), summing to 25 min.", "r²SCAN+U single point with band energies, 3 runs (18 atoms, spin-polarised): from 56 s (12 k-points, bands at 11 k-points) to 3.6 min (75 k-points, bands at 58 k-points) on 16 vCPUs (Intel Xeon), summing to 6.5 min.", "r²SCAN+U+SOC single point with band energies, 2 runs (18 atoms, 12 k-points): 5.5 min (bands at 11 k-points) and 77 min (with a search for the band edges over many further k-points) on 16 vCPUs (Intel Xeon).", "Together these used 38 vCPU-hours."]}}